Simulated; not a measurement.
{"formula": "C15H15FN2OS", "space_group": "Cc", "property": "band gap", "method": {"name": "HSE06, without phonons or spin–orbit coupling, but for the values that name the coupling", "program": "dft", "known_error": ""}, "notes": ["HSE06's band edges were sought on its k-mesh, at points where the ground state's bands lie at or near their edges, and where its own levels pointed to a narrower gap. So a place that symmetry doesn't fix is usually taken from those bands, and is only rough.", "Coordinates of k are in the reciprocal axes of the conventional cell."], "structure": {"cell": {"a": 10.716, "b": 13.888, "c": 9.341, "beta": 114.49}, "sites": [["C", "4a", 0, 0.0537, 0], ["C", "4a", 0.015, 0.171, 0.2147], ["C", "4a", 0.1402, 0.3088, 0.5883], ["C", "4a", 0.1603, 0.2143, 0.6415], ["C", "4a", 0.1644, 0.3836, 0.6958], ["C", "4a", 0.2064, 0.1929, 0.8009], ["C", "4a", 0.2095, 0.3612, 0.8526], ["C", "4a", 0.2344, 0.267, 0.9112], ["C", "4a", 0.3406, 0.1769, 0.1636], ["C", "4a", 0.3936, 0.1882, 0.3328], ["C", "4a", 0.4219, 0.1053, 0.4267], ["C", "4a", 0.4123, 0.3774, 0.3691], ["C", "4a", 0.4225, 0.2754, 0.427], ["C", "4a", 0.4689, 0.2578, 0.5836], ["C", "4a", 0.4799, 0.4315, 0.6506], ["H", "4a", 0.0435, 0.0177, 0.2405], ["H", "4a", 0.108, 0.0643, 0.0237], ["H", "4a", 0.126, 0.1782, 0.2847], ["H", "4a", 0.1057, 0.3252, 0.4643], ["H", "4a", 0.1413, 0.1555, 0.5589], ["H", "4a", 0.1479, 0.4583, 0.6592], ["H", "4a", 0.2196, 0.1192, 0.8405], ["H", "4a", 0.2786, 0.3169, 0.131], ["H", "4a", 0.3048, 0.4018, 0.3206], ["H", "4a", 0.3758, 0.0007, 0.2659], ["H", "4a", 0.3733, 0.4467, 0.6276], ["H", "4a", 0.401, 0.0387, 0.9552], ["H", "4a", 0.4461, 0.3813, 0.2736], ["H", "4a", 0.466, 0.3138, 0.7947], ["H", "4a", 0.4738, 0.4795, 0.9591], ["O", "4a", 0.3439, 0.0981, 0.1011], ["N", "4a", 0.2822, 0.2564, 0.0733], ["N", "4a", 0.4109, 0.0125, 0.3829], ["S", "4a", 0.4803, 0.1349, 0.624], ["F", "4a", 0.2313, 0.4331, 0.9585]], "relaxed_in": "r²SCAN+rVV10", "starting_structure": "a measured one from the Crystallography Open Database"}, "values": {"band_gap_eV": 3.3, "gap_type": "indirect", "valence_top_at": "zone-boundary point k = (0, 1, 0)", "conduction_bottom_at": "near k = (0.67, 0, −0.42)", "least_direct_gap_eV": 3.34, "least_direct_gap_at": "Γ", "band_gap_with_spin_orbit_eV": 3.3}, "ground_state": {"method": "r²SCAN+rVV10", "program": "dft", "energy_above_hull_meV_per_atom": 192, "band_gap_eV": 2.58, "magnetic_order": "none"}, "notes_on_the_results": {"notes": ["Spin–orbit coupling doesn't change the gap in r²SCAN on this structure, and so is taken not to change HSE06's.", "The remaining notes are on the crystal's structure and ground state.", "Its volume ends 7% smaller than in the measured structure from which it began. The calculation leaves out thermal and zero-point expansion."]}, "run_times": {"this_property": ["HSE06 single point with band energies (70 atoms, 3×3×3 k-mesh, bands at 7 k-points): 1.8 min on 32 vCPUs (Intel Xeon).", "r²SCAN single point, 2 runs (70 atoms): 21 s (3×3×3 k-mesh) and 68 s (84 k-points) on 16 vCPUs (Intel Xeon).", "r²SCAN single point with band energies, 2 runs (70 atoms, 3×3×3 k-mesh): 39 s (bands at 31 k-points) and 93 s (bands at 58 k-points) on 16 vCPUs (Intel Xeon).", "r²SCAN+SOC single point with band energies (70 atoms, 3×3×3 k-mesh, with a search for the band edges over many further k-points): 4.4 min on 16 vCPUs (Intel Xeon).", "Together these used 3.1 vCPU-hours.", "Of these, the runs added for a study of the band edges with spin–orbit coupling (methods run: r²SCAN, r²SCAN+SOC) used 2.2 vCPU-hours.", "A calculation may also rest on runs that weren't added for it."]}}